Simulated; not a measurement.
{"defect": "a vacancy of N", "place": "4.4 Å into the GaN from interface 1, GaN(1-100) under SiO₂", "stack": "SiO₂ on GaN(1-100)", "series": ["the N vacancy in a stack of SiO₂ on GaN(1-100), by its depth at interface 1, GaN(1-100) under SiO₂"], "model": "The clean cell has 269 atoms and is 12.7 × 10.4 Å in the plane. It repeats 13 Å of GaN and 12 Å of amorphous SiO₂, with no vacuum. In the plane the GaN has r²SCAN's lattice constant (a = 3.184 Å). The film is one small, fully bonded network of about 2.2 g/cm³, which stands in for the glass. Each face has seven Ga–O and seven N–Si bonds to the film. The cell is one of 48 networks that were annealed by switching bonds under a model of springs, with four H atoms on chosen sorts of site. The learned potential PET-MAD relaxed the lowest, and r²SCAN chose among eight for a low energy, a clean gap, a small field in the channel and a usual density. The cell was aged until 47 anneals and pushes with PET-MAD proposed nothing that r²SCAN put 0.01 eV lower. r²SCAN then relaxed its atoms and its period. A real interface has many local structures, and this is only one.", "method": "Plane-wave PAW DFT in our DFT code, with waves that fade out about a cutoff of 510 eV and end at 561, the one k-point (¼, ¼, ¼) and 0.01 eV of Gaussian smearing. The meta-GGA r²SCAN and the screened hybrid HSE06 each relaxed all the atoms, at a fixed lattice. The learned potential PET-MAD, which knows no charge, relaxed 86 starts near this site and proposed 28 forms. Rough neutral single points, and then the relaxed states' orbitals, suggested which charges could be stable with the Fermi level between about -0.2 and 3.5 eV on HSE06's scale below. No charge past ±4 was tried, nor past ±2 in a cell that differs from the clean one only by an O atom or an added H. r²SCAN relaxed the likeliest forms, and some that were built by rule, with the charge +3, +2, +1, 0, −1, −2, −3 or −4. In each charge that it held, it also relaxed any new form among the lowest two that another learned potential found from those forms and 32 or more distortions. That search had two rounds, whose starts and forms are counted together, repeats included. The second had more and other distortions, and handed up to twice as many forms to r²SCAN. HSE06 relaxed the lowest of them and further starts, with the charge +3, +2, +1, 0, −1 or −2. Each charge's lowest state was then solved again, in every functional, with a free spin and a search for lower electronic states. A charge counts only if it stays at the defect. Its periodic images are removed by this study's own solution of Komsa and Pasquarello's model, with a Gaussian charge and a fitted dipole between layers of calculated permittivity, lined up at the far atoms. As a check, HSE06 relaxed each state again in a cell of twice the area, without that search. A layer's band edges are calculated apart, in the same functional on a k-mesh, and lined up by the potential at its inner atoms. They are the bulk material's, and lack a thin layer's confinement, though a monolayer's are those of the lone sheet. A crystal's have r²SCAN's shift from spin–orbit coupling, which nothing else has, and a glass's lie in the tails of its bands. No energy has vibrations or temperature.", "known_errors": "Against 10 measured levels of dangling bonds at Si and SiC under SiO₂, HSE06 was 0.58 eV off on average (28% of the gap). That failed our check, as it did no better between like cases than predicting no change. On Si its +1/0 levels were on average 0.31 eV too low (28%), and its 0/−1 levels 0.13 eV too high (12%). On SiC those of a C adatom over a second-layer C, which may not be the measured centre, were 2.01 eV too high (62%). On the hollow site, which was tried afterwards, its +1/0 level was 0.43 eV too low (13%), and its 0/−1 level 0.92 eV too high (28%). Against 46 measured levels of main-group defects in bulk crystals, placed in the middle of such stacks' channels, HSE06 gave a value for 43, and was 0.13 eV off on average (7% of the gap). That missed our marks, but beat predicting no change between like cases. Against 24 measured levels of transition metals placed likewise, HSE06 was 0.18 eV off on average (13% of the gap). That passed our check. Against 9 measured levels in insulators, which are less surely assigned, HSE06 gave a value for 7, and was 0.54 eV off on average (8% of the insulator's calculated gap), mostly too low. That missed our marks, but beat predicting no change between like cases. Against 36 measured valence offsets at insulators, HSE06 was 0.73 eV off on average (36% of their size), mostly too low. That missed our marks, but beat predicting no change between like cases. HSE06's isotropic hyperfine couplings were a median of 22% from 9 measured ones. That missed our marks, but beat predicting no change between like cases. A 4×4 k-mesh moved r²SCAN's formation energies of seven defects by up to 0.03 eV (about 1%) in a stack on Si that is 12 Å wide, and a Si vacancy's by 0.18 eV (about 5%) in one of 11 Å. The search for forms had one round unless the method says two, and it can miss a lower one, above all in a glass. After one round, a harder search put some charge over 0.1 eV lower in r²SCAN in 18 of 70 random defects, by 0.55 eV on average (19% of those formation energies) and up to 1.3. After two, a third round did so in 8 of 50 others, by 0.47 eV on average (23% of those formation energies) and up to 1.0. A state with fewer than two unpaired electrons had our DFT code's light search for lower electronic states, and its standard one lowered none of 180 such states. In 139 defects, VASP's r²SCAN levels on the same structures differed by 0.02 eV on average (0.8% of the first layer's HSE06 gap).", "conventions": "Edges, levels and orbitals count from each functional's own valence edge of GaN, where that layer comes nearest to the defect. A formation energy has the Fermi level there, and exchanges atoms with N₂ molecules. Atoms keep their numbers in the clean stack. The near atoms' places count from the defect's centre, with z across the layers. Each is at its periodic image nearest that, so a bond may cross the cell's edge. An IAO charge is an atom's charge in our DFT code's intrinsic atomic orbitals. A distortion includes any shift of whole layers against each other, which so small a cell can exaggerate.", "the_site_in_the_clean_stack_in_HSE06": {"atoms": [{"atom": "N98", "bonds_angstrom": ["Ga 1.949", "Ga 1.951", "Ga 1.953", "Ga 1.958"], "bond_angles_degrees": [108.6, 108.7, 108.8, 109.4, 110.0, 111.3], "iao_charge": -0.85}], "distances_between_its_neighbours_angstrom": [3.17, 3.17, 3.18, 3.18, 3.2, 3.22]}, "band_edges_eV": {"HSE06": {"GaN": {"valence": 0.0, "conduction": 3.21}, "amorphous SiO₂": {"valence": -0.89, "conduction": 6.58}}, "HISS": {"GaN": {"valence": 0.0, "conduction": 4.06}, "amorphous SiO₂": {"valence": -1.15, "conduction": 7.39}}, "TASK": {"GaN": {"valence": 0.0, "conduction": 3.11}, "amorphous SiO₂": {"valence": -0.74, "conduction": 7.75}}, "r²SCAN": {"GaN": {"valence": 0.0, "conduction": 2.36}, "amorphous SiO₂": {"valence": -0.61, "conduction": 5.75}}, "G₀W₀ from HSE06, in the bulk crystal, on HSE06's scale, with no like correction to the defect's levels": {"known_error": "G₀W₀'s edges aren't shown to be better than the hybrids'. It has no vertex terms or vibrations, its gap of Si is 1.41 eV, or 26% over the 1.12 measured at room temperature, and a start from r²SCAN made seven crystals' gaps 6 to 15% narrower.", "GaN": {"valence": -0.8, "conduction": 3.11}}}, "lowest held charges as the Fermi level rises through the gap of GaN": {"HSE06": ["+3", "+1", "0", "−1"], "HISS": ["+3", "+1", "0", "−1"], "TASK": ["+1", "0", "−1"], "r²SCAN": ["+1", "0"]}, "charge_transition_levels": [{"charges": "+3/+2", "eV": {"HSE06": 0.43, "HISS": 0.78, "TASK": 0.0, "r²SCAN": -0.14}, "against GaN": {"in the gap": ["HSE06", "HISS", "TASK"], "under the valence edge": ["r²SCAN"]}, "in_HSE06": {"both_charges_can_be_the_lowest": false, "mass_weighted_distortion_angstrom_root_u": 4.1, "from the edges of GaN, eV": {"over_valence": 0.43, "under_conduction": 2.78}, "from the edges of amorphous SiO₂, eV": {"over_valence": 1.32, "under_conduction": 6.15}, "at the fixed atoms of charge +3": {"vertical_level_eV": 1.37, "relaxation_energy_eV": 0.94}, "at the fixed atoms of charge +2": {"vertical_level_eV": -0.41, "relaxation_energy_eV": 0.84}, "eV in a cell of twice the area": 0.44}}, {"charges": "+3/+1", "eV": {"HSE06": 0.4, "HISS": 0.77, "TASK": -0.06, "r²SCAN": -0.14}, "against GaN": {"in the gap": ["HSE06", "HISS"], "under the valence edge": ["TASK", "r²SCAN"]}, "in_HSE06": {"both_charges_can_be_the_lowest": true, "mass_weighted_distortion_angstrom_root_u": 7.9, "from the edges of GaN, eV": {"over_valence": 0.4, "under_conduction": 2.81}, "from the edges of amorphous SiO₂, eV": {"over_valence": 1.29, "under_conduction": 6.18}, "eV in a cell of twice the area": 0.41}}, {"charges": "+2/+1", "eV": {"HSE06": 0.37, "HISS": 0.76, "TASK": -0.12, "r²SCAN": -0.14}, "against GaN": {"in the gap": ["HSE06", "HISS"], "under the valence edge": ["TASK", "r²SCAN"]}, "in_HSE06": {"both_charges_can_be_the_lowest": false, "mass_weighted_distortion_angstrom_root_u": 3.9, "from the edges of GaN, eV": {"over_valence": 0.37, "under_conduction": 2.84}, "from the edges of amorphous SiO₂, eV": {"over_valence": 1.27, "under_conduction": 6.2}, "at the fixed atoms of charge +2": {"vertical_level_eV": 1.33, "relaxation_energy_eV": 0.95}, "at the fixed atoms of charge +1": {"vertical_level_eV": -0.38, "relaxation_energy_eV": 0.76}, "eV in a cell of twice the area": 0.37}}, {"charges": "+1/0", "eV": {"HSE06": 2.94, "HISS": 3.43, "TASK": 2.52, "r²SCAN": 2.28}, "against GaN": {"in the gap": ["HSE06", "HISS", "TASK", "r²SCAN"]}, "in_HSE06": {"both_charges_can_be_the_lowest": true, "mass_weighted_distortion_angstrom_root_u": 3.5, "from the edges of GaN, eV": {"over_valence": 2.94, "under_conduction": 0.27}, "from the edges of amorphous SiO₂, eV": {"over_valence": 3.84, "under_conduction": 3.64}, "at the fixed atoms of charge +1": {"vertical_level_eV": 3.64, "relaxation_energy_eV": 0.7}, "at the fixed atoms of charge 0": {"vertical_level_eV": 2.12, "relaxation_energy_eV": 0.82}, "eV in a cell of twice the area": 2.96}}, {"charges": "0/−1", "eV": {"HSE06": 3.09, "HISS": 3.58, "TASK": 2.63, "r²SCAN": 2.51}, "against GaN": {"in the gap": ["HSE06", "HISS", "TASK"], "over the conduction edge": ["r²SCAN"]}, "in_HSE06": {"both_charges_can_be_the_lowest": true, "mass_weighted_distortion_angstrom_root_u": 3.1, "from the edges of GaN, eV": {"over_valence": 3.09, "under_conduction": 0.12}, "from the edges of amorphous SiO₂, eV": {"over_valence": 3.98, "under_conduction": 3.49}, "at the fixed atoms of charge 0": {"vertical_level_eV": 3.78, "relaxation_energy_eV": 0.7}, "at the fixed atoms of charge −1": {"vertical_level_eV": 2.33, "relaxation_energy_eV": 0.76}, "eV in a cell of twice the area": 3.1}}], "U = E(q+1) + E(q−1) − 2E(q), in eV, by q": {"+2": {"HSE06": -0.05, "HISS": -0.02, "TASK": -0.12, "r²SCAN": 0.0}, "+1": {"HSE06": 2.57, "HISS": 2.67, "TASK": 2.64, "r²SCAN": 2.42}, "0": {"HSE06": 0.14, "HISS": 0.15, "TASK": 0.11, "r²SCAN": 0.23}}, "charge_states": [{"charge": "+3", "formation_energy_eV": {"HSE06": 0.3, "HISS": -0.44, "r²SCAN": 2.13}, "in_HSE06": {"net_spin_moment_mu_B": 0, "atoms": [{"atom": "Ga85", "bonds_angstrom": {"N67": 1.86, "N76": 1.861, "N87": 1.882}, "bond_angles_degrees": [118.4, 118.7, 119.3], "iao_charge": 0.88, "iao_charge_in_the_clean_stack": 0.85}, {"atom": "Ga117", "bonds_angstrom": {"N130": 1.84, "N119": 1.869, "N103": 1.87}, "bond_angles_degrees": [113.2, 119.6, 121.9], "iao_charge": 0.85, "iao_charge_in_the_clean_stack": 0.84}, {"atom": "Ga126", "bonds_angstrom": {"N142": 1.858, "N110": 1.867, "N128": 1.882}, "bond_angles_degrees": [117.1, 117.9, 121.2], "iao_charge": 0.89, "iao_charge_in_the_clean_stack": 0.85}, {"atom": "Ga97", "bonds_angstrom": {"N83": 1.856, "N115": 1.858, "N124": 1.872}, "bond_angles_degrees": [117.8, 118.5, 121.6], "iao_charge": 0.89, "iao_charge_in_the_clean_stack": 0.85}], "distances_across_the_defect_angstrom": {"Ga117–Ga126": 3.88, "Ga85–Ga117": 3.9, "Ga126–Ga97": 3.94, "Ga85–Ga97": 3.95, "Ga117–Ga97": 3.96, "Ga85–Ga126": 3.99}, "largest_move_of_a_host_atom_angstrom": {"within 5 Å": 0.48, "beyond": 0.13}, "localised_orbitals": [{"eV": 1.22, "spin": "both", "filling": 0.0, "share_on_the_near_atoms": 0.86, "largest_shares": {"Ga117": 0.15, "Ga126": 0.14, "Ga85": 0.13, "Ga97": 0.11}}, {"eV": 3.53, "spin": "both", "filling": 0.0, "share_on_the_near_atoms": 0.53, "largest_shares": {"Ga126": 0.14, "Ga85": 0.1, "N67": 0.04, "N142": 0.04}}, {"eV": 3.59, "spin": "both", "filling": 0.0, "share_on_the_near_atoms": 0.46, "largest_shares": {"Ga117": 0.11, "Ga85": 0.04, "N119": 0.04, "Ga126": 0.04}}], "included_correction_for_periodic_images_eV": 0.82, "near_atoms_angstrom": {"Ga117": [1.94, 0.83, 1.12], "Ga85": [0.01, 0.79, -2.27], "Ga126": [-1.94, 0.77, 1.21], "Ga97": [-0.01, -2.44, 0.0], "N110": [-3.15, 0.0, 0.01], "N130": [1.55, 0.05, 2.74], "N87": [0.03, 2.61, -1.79], "N103": [3.17, 0.02, -0.03], "N83": [0.01, -2.59, -1.85], "N128": [-1.56, 2.6, 0.99], "N124": [-1.6, -2.58, 0.98], "N115": [1.61, -2.61, 0.89], "N76": [-1.59, 0.0, -2.8], "Ga99": [0.05, 3.23, 0.07], "N67": [1.61, 0.0, -2.81], "N142": [-1.62, 0.01, 2.87], "N119": [1.64, 2.67, 1.1]}}, "change of HSE06's formation energy in a cell of twice the area, eV": -0.01}, {"charge": "+2", "formation_energy_eV": {"HSE06": 0.73, "HISS": 0.35, "r²SCAN": 2.0}, "in_HSE06": {"net_spin_moment_mu_B": 1, "atoms": [{"atom": "Ga85", "bonds_angstrom": {"N67": 1.888, "N76": 1.89, "N87": 1.902}, "bond_angles_degrees": [114.6, 115.5, 116.0], "iao_charge": 0.78, "iao_charge_in_the_clean_stack": 0.85}, {"atom": "Ga117", "bonds_angstrom": {"N130": 1.867, "N119": 1.898, "N103": 1.9}, "bond_angles_degrees": [109.3, 115.7, 117.6], "iao_charge": 0.75, "iao_charge_in_the_clean_stack": 0.84}, {"atom": "Ga126", "bonds_angstrom": {"N142": 1.888, "N110": 1.893, "N128": 1.904}, "bond_angles_degrees": [114.4, 114.4, 117.1], "iao_charge": 0.79, "iao_charge_in_the_clean_stack": 0.85}, {"atom": "Ga97", "bonds_angstrom": {"N83": 1.876, "N115": 1.877, "N124": 1.891}, "bond_angles_degrees": [114.6, 115.7, 118.3], "iao_charge": 0.81, "iao_charge_in_the_clean_stack": 0.85}], "distances_across_the_defect_angstrom": {"Ga117–Ga126": 3.53, "Ga85–Ga117": 3.54, "Ga126–Ga97": 3.58, "Ga85–Ga97": 3.59, "Ga117–Ga97": 3.6, "Ga85–Ga126": 3.63}, "largest_move_of_a_host_atom_angstrom": {"within 5 Å": 0.26, "beyond": 0.07}, "hirshfeld_spins": {"Ga117": 0.15, "Ga126": 0.14, "Ga85": 0.14, "Ga97": 0.12}, "hyperfine_couplings_MHz": [{"atom": "Ga126", "isotope": "Ga-69", "isotropic": 60.1, "principal_values": [33.2, 33.2, 113.8]}, {"atom": "Ga117", "isotope": "Ga-69", "isotropic": 47.9, "principal_values": [18.5, 19.2, 106.0]}, {"atom": "Ga85", "isotope": "Ga-69", "isotropic": 34.5, "principal_values": [9.0, 9.3, 85.2]}, {"atom": "Ga97", "isotope": "Ga-69", "isotropic": 2.1, "principal_values": [-19.4, -19.3, 45.2]}], "localised_orbitals": [{"eV": -0.21, "spin": "up", "filling": 1.0, "share_on_the_near_atoms": 0.81, "largest_shares": {"Ga117": 0.13, "Ga126": 0.13, "Ga85": 0.12, "Ga97": 0.11}}, {"eV": 1.12, "spin": "down", "filling": 0.0, "share_on_the_near_atoms": 0.85, "largest_shares": {"Ga117": 0.14, "Ga126": 0.14, "Ga85": 0.13, "Ga97": 0.12}}, {"eV": 3.15, "spin": "up", "filling": 0.0, "share_on_the_near_atoms": 0.57, "largest_shares": {"Ga97": 0.13, "Ga117": 0.11, "Ga85": 0.05, "Ga126": 0.04}}, {"eV": 3.32, "spin": "up", "filling": 0.0, "share_on_the_near_atoms": 0.73, "largest_shares": {"Ga126": 0.2, "Ga85": 0.15, "Ga97": 0.06, "N142": 0.05}}], "included_correction_for_periodic_images_eV": 0.37, "near_atoms_angstrom": {"Ga117": [1.76, 0.75, 1.01], "Ga85": [0.02, 0.72, -2.07], "Ga126": [-1.77, 0.7, 1.09], "Ga97": [-0.01, -2.22, -0.01], "N130": [1.56, 0.04, 2.73], "N110": [-3.15, 0.0, 0.01], "N87": [0.02, 2.6, -1.78], "N103": [3.17, 0.01, -0.03], "N128": [-1.56, 2.59, 0.98], "N83": [0.01, -2.59, -1.84], "N124": [-1.59, -2.58, 0.97], "N115": [1.6, -2.61, 0.88], "N76": [-1.58, 0.0, -2.78], "N67": [1.6, 0.0, -2.8], "Ga99": [0.05, 3.23, 0.07], "N142": [-1.61, 0.01, 2.84], "N119": [1.63, 2.64, 1.09]}}, "change of HSE06's formation energy in a cell of twice the area, eV": 0.0}, {"charge": "+1", "formation_energy_eV": {"HSE06": 1.11, "HISS": 1.1, "r²SCAN": 1.86}, "in_HSE06": {"net_spin_moment_mu_B": 0, "atoms": [{"atom": "Ga85", "bonds_angstrom": {"N67": 1.927, "N76": 1.929, "N87": 1.935}, "bond_angles_degrees": [109.7, 110.9, 111.4], "iao_charge": 0.69, "iao_charge_in_the_clean_stack": 0.85}, {"atom": "Ga117", "bonds_angstrom": {"N130": 1.896, "N119": 1.935, "N103": 1.936}, "bond_angles_degrees": [105.0, 111.1, 112.6], "iao_charge": 0.68, "iao_charge_in_the_clean_stack": 0.84}, {"atom": "Ga126", "bonds_angstrom": {"N110": 1.925, "N142": 1.925, "N128": 1.935}, "bond_angles_degrees": [110.0, 110.5, 112.3], "iao_charge": 0.71, "iao_charge_in_the_clean_stack": 0.85}, {"atom": "Ga97", "bonds_angstrom": {"N83": 1.91, "N115": 1.912, "N124": 1.927}, "bond_angles_degrees": [109.6, 110.8, 112.9], "iao_charge": 0.71, "iao_charge_in_the_clean_stack": 0.85}], "distances_across_the_defect_angstrom": {"Ga85–Ga117": 3.22, "Ga117–Ga126": 3.22, "Ga85–Ga97": 3.23, "Ga126–Ga97": 3.24, "Ga117–Ga97": 3.26, "Ga85–Ga126": 3.29}, "largest_move_of_a_host_atom_angstrom": {"within 5 Å": 0.05, "beyond": 0.05}, "localised_orbitals": [{"eV": -0.23, "spin": "both", "filling": 1.0, "share_on_the_near_atoms": 0.75, "largest_shares": {"Ga117": 0.11, "Ga126": 0.1, "Ga85": 0.1, "Ga97": 0.1}}, {"eV": 3.4, "spin": "both", "filling": 0.0, "share_on_the_near_atoms": 0.62, "largest_shares": {"Ga97": 0.15, "Ga117": 0.12, "Ga85": 0.07, "N124": 0.05}}, {"eV": 3.57, "spin": "both", "filling": 0.0, "share_on_the_near_atoms": 0.73, "largest_shares": {"Ga126": 0.2, "Ga85": 0.14, "Ga97": 0.07, "Ga117": 0.06}}, {"eV": 3.76, "spin": "both", "filling": 0.0, "share_on_the_near_atoms": 0.7, "largest_shares": {"Ga85": 0.13, "Ga117": 0.11, "Ga126": 0.1, "Ga97": 0.1}}], "included_correction_for_periodic_images_eV": 0.1, "near_atoms_angstrom": {"Ga117": [1.61, 0.68, 0.92], "Ga85": [0.02, 0.65, -1.87], "Ga97": [-0.01, -2.0, -0.01], "Ga126": [-1.61, 0.64, 0.99], "N130": [1.56, 0.04, 2.7], "N87": [0.02, 2.58, -1.77], "N110": [-3.14, 0.0, 0.01], "N128": [-1.55, 2.57, 0.96], "N103": [3.16, 0.01, -0.02], "N115": [1.58, -2.59, 0.87], "N124": [-1.58, -2.57, 0.95], "N83": [0.01, -2.58, -1.83], "N76": [-1.57, 0.0, -2.77], "N67": [1.59, 0.0, -2.78], "N142": [-1.6, 0.0, 2.81], "Ga99": [0.04, 3.24, 0.07], "N119": [1.61, 2.61, 1.08]}}, "change of HSE06's formation energy in a cell of twice the area, eV": 0.0}, {"charge": "0", "formation_energy_eV": {"HSE06": 4.05, "HISS": 4.53, "r²SCAN": 4.14}, "in_HSE06": {"net_spin_moment_mu_B": 1, "atoms": [{"atom": "Ga85", "bonds_angstrom": {"N87": 1.953, "N67": 1.954, "N76": 2.001}, "bond_angles_degrees": [104.5, 106.4, 111.8], "iao_charge": 0.62, "iao_charge_in_the_clean_stack": 0.85}, {"atom": "Ga117", "bonds_angstrom": {"N130": 1.953, "N103": 1.96, "N119": 1.961}, "bond_angles_degrees": [100.2, 106.5, 113.2], "iao_charge": 0.6, "iao_charge_in_the_clean_stack": 0.84}, {"atom": "Ga126", "bonds_angstrom": {"N110": 1.943, "N142": 1.949, "N128": 1.994}, "bond_angles_degrees": [105.9, 106.4, 111.6], "iao_charge": 0.64, "iao_charge_in_the_clean_stack": 0.85}, {"atom": "Ga97", "bonds_angstrom": {"N115": 1.952, "N124": 1.953, "N83": 1.954}, "bond_angles_degrees": [102.8, 110.1, 111.9], "iao_charge": 0.62, "iao_charge_in_the_clean_stack": 0.85}], "distances_across_the_defect_angstrom": {"Ga85–Ga117": 2.91, "Ga126–Ga97": 2.96, "Ga117–Ga126": 3.14, "Ga85–Ga97": 3.17, "Ga117–Ga97": 3.19, "Ga85–Ga126": 3.2}, "largest_move_of_a_host_atom_angstrom": {"within 5 Å": 0.15, "beyond": 0.11}, "hirshfeld_spins": {"Ga97": 0.14, "Ga117": 0.14, "Ga85": 0.13, "Ga126": 0.12}, "hyperfine_couplings_MHz": [{"atom": "Ga97", "isotope": "Ga-69", "isotropic": 783.2, "principal_values": [746.1, 750.4, 853.2]}, {"atom": "Ga117", "isotope": "Ga-69", "isotropic": 720.8, "principal_values": [685.7, 686.5, 790.3]}, {"atom": "Ga85", "isotope": "Ga-69", "isotropic": 628.6, "principal_values": [596.3, 596.9, 692.7]}, {"atom": "Ga126", "isotope": "Ga-69", "isotropic": 605.1, "principal_values": [575.6, 576.6, 663.1]}], "localised_orbitals": [{"eV": 0.06, "spin": "down", "filling": 1.0, "share_on_the_near_atoms": 0.76, "largest_shares": {"Ga85": 0.11, "Ga117": 0.11, "Ga126": 0.1, "Ga97": 0.1}}, {"eV": 2.4, "spin": "up", "filling": 1.0, "share_on_the_near_atoms": 0.83, "largest_shares": {"Ga97": 0.14, "Ga117": 0.14, "Ga85": 0.13, "Ga126": 0.12}}, {"eV": 3.59, "spin": "down", "filling": 0.0, "share_on_the_near_atoms": 0.72, "largest_shares": {"Ga97": 0.13, "Ga117": 0.12, "Ga85": 0.11, "Ga126": 0.1}}, {"eV": 4.01, "spin": "up", "filling": 0.0, "share_on_the_near_atoms": 0.51, "largest_shares": {"Ga126": 0.1, "Ga97": 0.07, "Ga85": 0.07, "Ga117": 0.06}}, {"eV": 4.1, "spin": "down", "filling": 0.0, "share_on_the_near_atoms": 0.43, "largest_shares": {"Ga126": 0.09, "Ga85": 0.07, "Ga117": 0.04, "Ga97": 0.04}}], "included_correction_for_periodic_images_eV": 0.0, "near_atoms_angstrom": {"Ga117": [1.57, 0.7, 0.77], "Ga85": [0.13, 0.68, -1.76], "Ga126": [-1.56, 0.49, 0.95], "Ga97": [-0.1, -1.92, 0.05], "N130": [1.54, 0.06, 2.61], "N128": [-1.53, 2.49, 0.94], "N76": [-1.5, 0.02, -2.72], "N83": [0.01, -2.57, -1.79], "N115": [1.55, -2.59, 0.84], "N110": [-3.17, -0.03, 0.0], "N87": [0.03, 2.63, -1.8], "N103": [3.2, 0.0, -0.04], "Ga99": [0.05, 3.22, 0.06], "N67": [1.63, 0.0, -2.81], "N142": [-1.63, -0.03, 2.83], "N124": [-1.65, -2.66, 0.99], "N119": [1.64, 2.64, 1.08]}}, "change of HSE06's formation energy in a cell of twice the area, eV": 0.01, "higher_forms_without_the_electronic_search": {"r²SCAN": [{"eV_higher": 0.09, "net_spin_moment_mu_B": 1}, {"eV_higher": 0.28, "net_spin_moment_mu_B": 1}]}}, {"charge": "−1", "formation_energy_eV": {"HSE06": 7.14, "HISS": 8.11, "r²SCAN": 6.65}, "in_HSE06": {"net_spin_moment_mu_B": 0, "atoms": [{"atom": "Ga85", "bonds_angstrom": {"N87": 1.971, "N67": 1.981, "N76": 2.092, "Ga117": 2.655}, "bond_angles_degrees": [96.6, 99.5, 100.1, 101.8, 112.4, 145.4], "iao_charge": 0.54, "iao_charge_in_the_clean_stack": 0.85}, {"atom": "Ga117", "bonds_angstrom": {"N103": 1.983, "N119": 1.987, "N130": 2.015, "Ga85": 2.655}, "bond_angles_degrees": [96.1, 96.6, 102.9, 103.1, 113.1, 144.5], "iao_charge": 0.53, "iao_charge_in_the_clean_stack": 0.84}, {"atom": "Ga126", "bonds_angstrom": {"N110": 1.966, "N142": 1.977, "N128": 2.076, "Ga97": 2.689}, "bond_angles_degrees": [96.6, 99.8, 101.6, 101.9, 110.5, 144.5], "iao_charge": 0.56, "iao_charge_in_the_clean_stack": 0.85}, {"atom": "Ga97", "bonds_angstrom": {"N124": 1.983, "N115": 1.996, "N83": 2.007, "Ga126": 2.689}, "bond_angles_degrees": [81.1, 96.9, 109.1, 110.4, 127.8, 128.3], "iao_charge": 0.54, "iao_charge_in_the_clean_stack": 0.85}], "distances_across_the_defect_angstrom": {"Ga85–Ga117": 2.66, "Ga126–Ga97": 2.69, "Ga117–Ga126": 3.1, "Ga85–Ga97": 3.15, "Ga117–Ga97": 3.15, "Ga85–Ga126": 3.16}, "new_bonds_angstrom": {"Ga85–Ga117": 2.66, "Ga97–Ga126": 2.69}, "largest_move_of_a_host_atom_angstrom": {"within 5 Å": 0.3, "beyond": 0.15}, "localised_orbitals": [{"eV": 0.17, "spin": "both", "filling": 1.0, "share_on_the_near_atoms": 0.59, "largest_shares": {"Ga85": 0.07, "Ga117": 0.07, "Ga126": 0.07, "Ga97": 0.07}}, {"eV": 2.6, "spin": "both", "filling": 1.0, "share_on_the_near_atoms": 0.84, "largest_shares": {"Ga97": 0.14, "Ga85": 0.13, "Ga117": 0.13, "Ga126": 0.12}}, {"eV": 4.76, "spin": "both", "filling": 0.0, "share_on_the_near_atoms": 0.41, "largest_shares": {"Ga126": 0.06, "Ga97": 0.06, "Ga85": 0.06, "Ga117": 0.05}}, {"eV": 4.86, "spin": "both", "filling": 0.0, "share_on_the_near_atoms": 0.53, "largest_shares": {"Ga126": 0.1, "Ga97": 0.09, "Ga85": 0.07, "Ga117": 0.05}}], "included_correction_for_periodic_images_eV": 0.08, "near_atoms_angstrom": {"Ga126": [-1.52, 0.34, 0.93], "Ga117": [1.55, 0.72, 0.64], "Ga85": [0.24, 0.72, -1.67], "Ga97": [-0.19, -1.85, 0.11], "N130": [1.52, 0.06, 2.54], "N128": [-1.51, 2.42, 0.93], "N76": [-1.46, 0.03, -2.69], "N83": [0.01, -2.56, -1.76], "N115": [1.52, -2.59, 0.82], "Ga99": [0.06, 3.2, 0.05], "N110": [-3.21, -0.06, 0.0], "N87": [0.04, 2.67, -1.83], "N103": [3.25, -0.01, -0.06], "N67": [1.66, 0.01, -2.85], "N142": [-1.67, -0.06, 2.86], "N119": [1.66, 2.66, 1.09], "N124": [-1.71, -2.73, 1.02]}}, "change of HSE06's formation energy in a cell of twice the area, eV": 0.02, "higher_forms_without_the_electronic_search": {"r²SCAN": [{"eV_higher": 0.14, "net_spin_moment_mu_B": 0, "new_bonds_angstrom": {"Ga85–Ga97": 2.65, "Ga117–Ga126": 2.66}}, {"eV_higher": 0.52, "net_spin_moment_mu_B": 0, "new_bonds_angstrom": {"Ga85–Ga126": 2.67, "Ga97–Ga117": 2.7}}, {"eV_higher": 0.95, "net_spin_moment_mu_B": 0, "new_bonds_angstrom": {"Ga85–Ga97": 2.81, "Ga117–Ga153": 2.4}, "broken_bonds_angstrom": {"N130–Ga153": 3.23}}]}}], "to_add_to_HSE06's_formation_energies_eV": {"with N from GaN that is in equilibrium with the element Ga": -1.12}, "HSE06's levels beyond that range, without the electronic search, eV": {"−1/−2": 4.36}, "charges_tried_and_not_held": {"r²SCAN": {"−4": "an electron lay in the stack's own empty states, wholly or in part"}}, "agreement_of_the_functionals": {"formation_energies_of_one_sign": "4 of 5"}, "run_times": ["r²SCAN relaxation in our DFT code, 31 runs (268 to 269 atoms): 61 to 1,563 s each on 16 vCPUs (AMD EPYC, AMD EPYC 9755, Intel Xeon, Intel Xeon 6975P-C, Intel Xeon Platinum 8488C).", "search of the defect's forms with the learned potential PET-MAD, 2 runs (268 atoms): 275 to 388 s each on 16 vCPUs (AMD EPYC).", "r²SCAN single point with a search for lower states in our DFT code, 6 runs (268 to 269 atoms): 144 to 470 s each on 16 vCPUs (AMD EPYC, Intel Xeon, Intel Xeon 6975P-C).", "r²SCAN rough single points on the proposed forms in our DFT code, 4 runs (268 atoms): 76 to 649 s each on 16 vCPUs (Intel Xeon).", "relaxations with a learned potential, and not DFT, 10 runs (268 atoms): 4 to 15 s each on one shared H100.", "HSE06 relaxation in our DFT code (269 atoms): 459 s on 16 vCPUs (AMD EPYC).", "HSE06 single point with a search for lower states in our DFT code (269 atoms): 43 s on one H200.", "HSE06 relaxation in our DFT code, 11 runs (268 to 537 atoms): 15 to 69 s each on one H100.", "HSE06 single point with a search for lower states in our DFT code, 13 runs (268 atoms): 41 to 103 s each on one H100.", "HISS single point with a search for lower states in our DFT code, 5 runs (268 atoms): 58 to 66 s each on one H100.", "HISS single point with a search for lower states in our DFT code (269 atoms): 66 s on one H200.", "TASK single point with a search for lower states in our DFT code, 5 runs (268 atoms): 13 to 19 s each on one H100.", "TASK single point with a search for lower states in our DFT code (269 atoms): 142 s on 16 vCPUs (AMD EPYC).", "HSE06 relaxation in our DFT code (538 atoms): 42 s on one H200."]}